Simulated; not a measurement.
{"formula": "Ca2CoReO6", "space_group": "P2_1/c", "property": "band gap", "method": {"name": "HSE06, without phonons or spin–orbit coupling", "program": "dft", "known_error": "In our tests on 44 magnetic insulators of 3d metals, HSE06 missed the measured gap, mostly an edge of absorption, by 0.7 eV on average, and was usually too wide."}, "notes": ["The least direct gap is taken within one spin.", "HSE06's band edges were sought on its k-mesh, at points where the ground state's bands lie at or near their edges, and where its own levels pointed to a narrower gap. So a place that symmetry doesn't fix is usually taken from those bands, and is only rough.", "Spin–orbit coupling, which is left out, may change this gap.", "An atomic sphere holds only a third to three quarters of a 4d or 5d ion's spin.", "Coordinates of k are in the reciprocal axes of the conventional cell.", "The remaining notes are on the crystal's structure and ground state.", "The magnetic orders were compared without spin–orbit coupling, which is strong on Re, and can change which is lowest.", "r²SCAN+U can choose the wrong magnetic order, or give one to a crystal that really has none."], "caution": "Some of these results are doubtful; see the notes after them.", "values": {"band_gap_eV": 1.16, "gap_type": "indirect, but nearly direct", "valence_top_at": "near k = (0.18, 0, 0.11)", "conduction_bottom_at": "near k = (0.03, 0, −0.3)", "least_direct_gap_eV": 1.18, "least_direct_gap_at": "Γ", "band_gap_with_spin_orbit_eV": null, "sizes_of_the_largest_moments_within_atomic_spheres_μB": {"Co": 2.6, "Re": 0.41}}, "structure": {"cell": {"a": 5.348, "b": 5.614, "c": 9.379, "beta": 124.89}, "sites": [["Ca", "4e", 0.2372, 0.0585, 0.7494], ["Co", "2a", 0, 0, 0], ["Re", "2d", 0.5, 0, 0.5], ["O", "4e", 0.1729, 0.1859, 0.4581], ["O", "4e", 0.2601, 0.7125, 0.4469], ["O", "4e", 0.3497, 0.0337, 0.2577]], "relaxed_in": "r²SCAN+U (U = 2.3 eV on Co)", "starting_structure": "a calculated one from the Open Quantum Materials Database"}, "ground_state": {"method": "r²SCAN+U", "program": "dft", "energy_above_hull_meV_per_atom": 0, "band_gap_eV": 0.07, "band_gap_with_spin_orbit_eV": 0.1, "magnetic_order": "ferrimagnetic"}, "notes_on_the_results": {"notes": ["At their nearest, the two edges' k-points lie 0.25 Å⁻¹ apart.", "Both edges belong to the minority spin.", "HSE06 can hold up moments and open a false gap in a compound of a 4d or 5d metal that is really a metal, as many ruthenates and molybdates are.", "HSE06 with spin–orbit coupling isn't set up here for magnets. The change that the coupling makes in r²SCAN+U would leave a gap of 1.18 eV, but what it does to this partly filled shell there needn't hold in HSE06.", "The remaining notes are on the crystal's structure and ground state.", "The lowest calculated mixture of competing phases rests on the fitted energy of Co, with which that metal's compounds are usually off by 0.1 eV for each of its atoms, and seldom by over 0.3. Alloys and other metal-rich compounds of Co are left out in r²SCAN+U, and one of them might lower the mixture."]}, "run_times": {"this_property": ["HSE06 single point with band energies, 5 runs (20 atoms, 36 k-points, spin-polarised): from 74 s to 2.1 min (both of those: bands at 10 k-points) on 16 vCPUs (AMD EPYC), summing to 8.3 min."]}}